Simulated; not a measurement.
{"formula": "Ti2FeNi", "space_group": "P4/mmm", "property": "orbital make-up of the electronic states", "method": {"name": "r²SCAN, with Löwdin's projections of the states", "program": "our DFT code", "known_error": "In our tests on 61 crystals, our DFT code and VASP agreed within 0.05 eV on a centre and 1 point on a share nine times in ten, but another choice of orbitals often changes a share by 10 to 60% of itself, and typically moves a centre by 0.1 eV, or by 0.3 for an early metal's d and 0.7 for a metal's p."}, "notes": ["Our DFT code projects the states on free atoms' orbitals, made orthogonal by Löwdin's method, and our own script averages over energy, so counts and shares are approximate.", "A shell's centre is the mean energy of the middle 80% of its filled states, over all its element's atoms, and its marks are the means around their 10% and 90% points. Its count includes its share of the bonds, so a formally empty shell has one too.", "Energies are from the Fermi level, and states are counted down to −12 eV, or −17 for Ti 3d. A shell may have gaps between its marks, so its centre is a mean and needn't be a level. Weight in a distant band can pull a mark far out, and the centre too.", "Densities of states are of both spins, and are converged to about 5%, except beside narrow peaks and in dips. Those at the Fermi level are averaged over about 0.1 eV, so beside a steep edge they take in its tail.", "The rest of the states lies in shells that aren't named, such as most elements' outer s, or in no orbital, as between the atoms. Most metals' empty p shells aren't projected on, so their neighbours' counts and shares take in part of that weight.", "The remaining notes are on the crystal's structure and ground state.", "r²SCAN puts the magnetic metals Cr, Fe and Co too low in energy beside many of their compounds, so one that has been made can seem unstable, most of all where that element is among its competing phases.", "r²SCAN can give a metal moments that are too large, or that the real one lacks, and can choose the wrong order."], "values": {"filled_shells": {"Ti 3d": {"electrons_per_atom": 2.9, "centre_eV": -2.26, "lower_mark_eV": -4.0, "upper_mark_eV": -0.5}, "Fe 3d": {"electrons_per_atom": 6.9, "centre_eV": -2.04, "lower_mark_eV": -3.5, "upper_mark_eV": -0.8}, "Ni 3d": {"electrons_per_atom": 8.8, "centre_eV": -2.59, "lower_mark_eV": -3.6, "upper_mark_eV": -1.2}}, "states_at_the_fermi_level_per_eV_per_atom": 0.87, "mean_states_per_eV_per_atom_in_ranges_from_the_fermi_level": {"−1.5 to 0 eV": 0.94, "−0.3 to 0 eV": 0.85, "0 to 0.3 eV": 1.04, "0 to 1.5 eV": 1.1}, "shares_at_the_fermi_level_percent": {"Ti 3d": 50, "Ni 3d": 23, "Fe 3d": 12, "the rest": 14}, "states_at_the_fermi_level_per_eV_per_atom_of_its_element": {"Ti 3d": 0.87, "Fe 3d": 0.41, "Ni 3d": 0.81}}, "structure": {"cell": {"a": 4.191, "c": 3.036}, "sites": [["Ti", "2e", 0, 0.5, 0.5], ["Fe", "1a", 0, 0, 0], ["Ni", "1c", 0.5, 0.5, 0]], "relaxed_in": "r²SCAN", "starting_structure": "a calculated one from the Alexandria database"}, "ground_state": {"method": "r²SCAN", "program": "our DFT code", "energy_above_hull_meV_per_atom": 36, "magnetic_order": "ferrimagnetic"}, "notes_on_the_results": {"notes": ["Within 1.5 eV of the Fermi level the density of states, per eV and atom and averaged over about 0.1 eV, is highest (1.38) at +1.00 eV. Within 1.5 eV of the Fermi level it is lowest (0.65) at −0.35 eV."]}, "run_times": {"this_property": ["Our DFT code, r²SCAN single point with density of states (4 atoms, 972 k-points, 5,632-point k-mesh for the density of states, spin-polarised): 95 s on 4 vCPUs (Intel Xeon).", "Our DFT code, r²SCAN single point with density of states (4 atoms, 3,042 k-points, 5,632-point k-mesh for the density of states, spin-polarised): 37 s on 16 vCPUs (Intel Xeon).", "Together these used 16 vCPU-minutes."]}}